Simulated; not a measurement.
{"formula": "Sr5Pd2Ag", "space_group": "I4/mcm", "property": "Bader charges", "method": {"name": "r²SCAN, with Bader's analysis of an all-electron density by linearised augmented plane waves (LAPW), on the structure that was relaxed by PAW", "program": "The DFT code, after a first analysis in the DFT code", "known_error": "LAPW is used since a first analysis by PAW showed a very flat density between the atoms. There a small change of the density can create, remove or multiply the electrons outside the atoms, and the DFT code warns that even a small error or strain can change an atom's charge by over 1 e. We give no figure for LAPW's own error, and these values are for one functional, one volume and one k-mesh, and for its default basis. A larger basis can still change or remove a faint maximum."}, "notes": ["A Bader charge is not an oxidation state: in a salt it's usually smaller, and in an alloy it also counts how the atoms share the space.", "Our own script averages the atoms' charges, and gives any maximum of the density on a bond between two like atoms of a non-metal or metalloid to those atoms.", "Electrons between the atoms, as in an electride, count as an atom's unless the density has a maximum there."], "structure": {"cell": {"a": 8.249, "c": 15.546}, "sites": [["Sr", "4c", 0, 0, 0], ["Sr", "16l", 0.1692, 0.6692, 0.1359], ["Pd", "8h", 0.3782, 0.8782, 0], ["Ag", "4a", 0, 0, 0.25]], "relaxed_in": "r²SCAN", "starting_structure": "a calculated one from the Alexandria database"}, "values": {"mean_charges_e": {"Sr": 1.16, "Pd": -1.82, "Ag": -2.07}, "mean_basin_volumes_Å3": {"Sr": 25.1, "Pd": 39.7, "Ag": 57.5}, "electrons_outside_the_atoms_per_formula_unit": 0.07}, "ground_state": {"method": "r²SCAN", "program": "dft", "energy_above_hull_meV_per_atom": 5, "magnetic_order": "none"}, "notes_on_the_results": {"notes": ["The density has maxima away from the nuclei, whose 0.07 electrons per formula unit belong to no atom.", "Those maxima are faint: on the way to a nearby nucleus the density falls by at most 0.52%. The charges of a formula unit's atoms add up to the electrons outside the atoms, and so depend on them too.", "No other run in this record confirms LAPW's figures."]}, "run_times": {"this_property": ["r²SCAN single point with Bader charges (16 atoms, 200 k-points): 18 s on 16 vCPUs (AMD EPYC).", "r²SCAN all-electron LAPW single point with Bader charges (16 atoms, 200 k-points): 9.7 min on 4 vCPUs (Intel Xeon).", "Together these used 44 vCPU-minutes."]}}